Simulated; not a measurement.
{"formula": "AgHg2InS4", "space_group": "I-42m", "property": "surface energy and band edges", "of": {"face": "(0 0 1)", "termination": "half a plane of Hg, with 2 S at 1.49 Å beneath it as cut"}, "method": {"name": "r²SCAN+rVV10 on a slab, with HSE06 for the band edges that are marked so", "program": "dft", "known_error": "In our tests on ten faces, ionisation energies were on average 0.4 eV off in HSE06 and 0.8 in r²SCAN, and up to 1.1 and 1.7 too low (MgO), and seven faces' affinities 0.3 and 0.4 eV off on average, and up to 0.9 and 1.2; the surface energy is untested."}, "notes": ["Those differ slightly, which adds to the error of any difference between the runs, and can by itself fail a check.", "The cut leaves half of one plane on each side, and a face that ends in a whole plane can have very different values.", "The cut breaks 11.6 Hg–S (2.56 Å) bonds per nm², for the two new faces together.", "The slab is bare and stoichiometric. A learned potential (PET-OMat) chose its cut and starting positions, from which r²SCAN+rVV10 relaxed it, with its middle held. A reconstruction may have been missed.", "The values leave out spin–orbit coupling.", "The remaining notes are on the crystal's structure and ground state.", "r²SCAN+rVV10 puts Cu's and Ag's filled d levels too high, so such a compound's gap is typically 0.6 to 1.1 eV too narrow, and can close."], "caution": "Some of these results are doubtful; see the notes after them.", "values": {"surface_energy_J_per_m2": 0.3, "ionisation_energy_eV": 5.51, "electron_affinity_eV": 5.29, "ionisation_energy_hse06_eV": 5.9, "electron_affinity_hse06_eV": 5.02, "gap_at_face_eV": 0.22, "tensile_surface_stress_averaged_over_directions_N_per_m": 0.2, "outer_atoms_move_out_from_slab_middle_A": {"Hg": -1.22}}, "structure": {"cell": {"a": 5.88, "c": 11.528}, "sites": [["Ag", "2a", 0, 0, 0], ["Hg", "4d", 0, 0.5, 0.25], ["In", "2b", 0, 0, 0.5], ["S", "8i", 0.2457, 0.2457, 0.379]], "relaxed_in": "r²SCAN+rVV10", "starting_structure": "a calculated one from the Alexandria database", "slab": {"atoms": 32, "thickness_A": 23.1, "surface_cell": {"a": 5.88, "b": 5.88, "gamma": 90.0}}}, "ground_state": {"method": "r²SCAN+rVV10", "program": "dft", "energy_above_hull_meV_per_atom": 23, "magnetic_order": "none"}, "notes_on_the_results": {"notes": ["Relaxing moves Hg atoms by up to 1.2 Å, so the values are of a face that has rearranged, and may no longer end as it was cut."]}, "run_times": {"this_property": ["The learned potential PET-OMat, first guess at the structure, which DFT may not use (8 atoms): 11 s on 4 vCPUs (Intel Xeon).", "The learned potential PET-OMat, screening and relaxations of candidate slabs, 3 runs (at most 128 atoms): from 30 s (1 face) to 4.5 min (13 faces) on 16 vCPUs, summing to 6.3 min.", "r²SCAN+rVV10 relaxation in a fixed cell, 8 runs (cell with vacuum): from 22 s (24 atoms, 16 k-points, 4 steps) to 2.0 min (64 atoms, 8 k-points, 6 steps) on 16 vCPUs, summing to 8.0 min.", "r²SCAN+rVV10 single point, 10 runs (cell with vacuum): from 16 s (24 atoms, 16 k-points) to 66 s (64 atoms, 15 k-points) on 16 vCPUs (AMD EPYC), summing to 5.5 min.", "r²SCAN+rVV10 single point, 6 runs: from 17 s (8 atoms, 144 k-points) to 51 s (16 atoms, 105 k-points) on 4 vCPUs (AMD EPYC), summing to 3.1 min.", "r²SCAN+rVV10 single point with band energies, 4 runs (cell with vacuum): from 42 s (32 atoms, 25 k-points, bands at 28 k-points) to 2.2 min (64 atoms, 15 k-points, bands at 18 k-points) on 16 vCPUs (AMD EPYC), summing to 4.9 min.", "r²SCAN+rVV10 single point with band energies, 2 runs (8 atoms, bands at 1 k-point): 9 s (75 k-points) and 12 s (5×5×5 k-mesh) on 4 vCPUs (AMD EPYC).", "HSE06 single point (8 atoms, 75 k-points): 16 s on 16 vCPUs (AMD EPYC).", "HSE06 single point, 4 runs: from 30 s (8 atoms, 75 k-points) to 7.7 min (24 atoms, 9 k-points, cell with vacuum) on 16 vCPUs (AMD EPYC), summing to 20 min.", "HSE06 single point (48 atoms, 6 k-points, cell with vacuum): 31 min on 32 vCPUs (AMD EPYC).", "HSE06 single point with band energies (8 atoms, 75 k-points, bands at 3 k-points): 39 s on 16 vCPUs (AMD EPYC).", "Together these used 29 vCPU-hours.", "These runs were for 4 cuts of its faces together."]}}